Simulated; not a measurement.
{"formula": "CdSb4Se7", "space_group": "P-3m1", "property": "Bader charges", "method": {"name": "r²SCAN+rVV10, with Bader's analysis of the density", "program": "our DFT code", "known_error": "In our tests on over 100 crystals, our DFT code's and VASP's mean charges of an element differed by 0.01 e in the median, and by about 0.3 e at most, in perchlorates, where our DFT code's match a calculation with all the electrons."}, "notes": ["Sites are numbered by element in the order of the structure's list, and are given only where an element's atoms differ by 0.05 e or more.", "A Bader charge is not an oxidation state: in a salt it's usually smaller, and in an alloy it also counts how the atoms share the space.", "Our own script averages the atoms' charges, and gives any maximum of the density on a bond between two like atoms of a non-metal or metalloid to those atoms.", "The values leave out spin–orbit coupling.", "The remaining notes are on the crystal's structure and ground state.", "The ground state's two gaps alone don't show whether spin–orbit coupling has inverted the bands."], "caution": "The crystal's structure or ground state is in some doubt; see the notes after the results.", "values": {"mean_charges_e": {"Cd": 0.85, "Sb": 0.99, "Se": -0.69}, "charges_of_unlike_sites_e": {"Se1": -0.77, "Se2": -0.6, "Se3": -0.6, "Se4": -0.82}, "mean_basin_volumes_Å3": {"Cd": 17.8, "Sb": 22.5, "Se": 29.9}}, "structure": {"cell": {"a": 4.044, "c": 22.407}, "sites": [["Cd", "1a", 0, 0, 0], ["Sb", "2d", "1/3", "2/3", 0.155], ["Sb", "2d", "1/3", "2/3", 0.4165], ["Se", "1b", 0, 0, 0.5], ["Se", "2c", 0, 0, 0.2225], ["Se", "2d", "1/3", "2/3", 0.6521], ["Se", "2d", "1/3", "2/3", 0.9298]], "relaxed_in": "r²SCAN+rVV10", "starting_structure": "a calculated one, made by putting other elements into a structure from the Materials Project or the Crystallography Open Database and relaxing it with the learned potential PET-OMat"}, "ground_state": {"method": "r²SCAN+rVV10", "program": "our DFT code", "energy_above_hull_meV_per_atom": 20, "magnetic_order": "none"}, "notes_on_the_results": {"notes": ["The remaining notes are on the crystal's structure and ground state.", "In r²SCAN+rVV10, a gap as narrow as this crystal's is often half the real one, or less."]}, "run_times": {"this_property": ["Our DFT code, r²SCAN+rVV10 single point with Bader charges (12 atoms, 162 k-points): 57 s on 4 vCPUs (Intel Xeon)."]}}